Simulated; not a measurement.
{"formula": "BiInS3", "space_group": "Ama2", "property": "Pockels effect", "method": {"name": "r²SCAN perturbation theory for χ⁽²⁾, the Raman tensors and the Born charges, and r²SCAN+rVV10 finite displacements for the vibrations at Γ, in a clamped cell at 0 K and at low optical frequency", "program": "The DFT code, with our own scripts for combining those by Veithen, Gonze and Ghosez's formula", "known_error": "In our tests on three crystals whose gaps in r²SCAN are under 1.5 eV, CdSe's r was 0.9 times the measured one, GaAs's 1.4 times, and CuCl's had the wrong sign."}, "notes": ["r is in Voigt's notation, with x, y and z along a, b and c. Symmetry gives the entries that aren't listed, and all change sign in the inverted crystal.", "Each largest value is over all polarisations of the light and directions of the field. The field's sense, which isn't given, is the one that makes r positive, and its parts' signs follow that.", "A field E changes the refractive index n by −n³rE/2.", "If spin–orbit coupling, which this response leaves out, makes the real gap narrower than r²SCAN's is without it, the electrons' response is probably larger.", "Where a cation has a lone pair, as Pb, Bi and Sn can, r²SCAN can greatly overstate the polar distortion, as it did in PbTiO₃ and Sn₂P₂S₆.", "The tests that give the known error had no compound of Bi."], "caution": "The crystal's structure or ground state is in some doubt; see the notes after the results.", "values": {"largest_r_pm_per_V": 8.49, "largest_n3r_pm_per_V": 208, "largest_n3r_over_the_permittivity_along_the_field_pm_per_V": 8.91, "of_the_largest_r": {"light_polarised": "along c", "field": "along c", "electrons_part_pm_per_V": 0.88, "ions_part_pm_per_V": 7.61, "clamped_permittivity_along_the_field": 24.9, "vibrations_that_give_most": [{"frequency_cm-1": 146, "part_pm_per_V": 6.17, "kinetic_energy": "74% on S and 24% on In"}, {"frequency_cm-1": 112, "part_pm_per_V": 0.89, "kinetic_energy": "40% on In, 39% on Bi and 21% on S"}]}, "of_the_largest_n3r_over_the_permittivity": {"light_polarised": "along c", "field": "at θ = 46° from z and φ = −90° from x", "refractive_index": 2.906, "r_pm_per_V": 5.94, "electrons_part_pm_per_V": 0.61, "ions_part_pm_per_V": 5.33, "clamped_permittivity_along_the_field": 16.4, "vibrations_that_give_most": [{"frequency_cm-1": 146, "part_pm_per_V": 4.32, "kinetic_energy": "74% on S and 24% on In"}, {"frequency_cm-1": 112, "part_pm_per_V": 0.62, "kinetic_energy": "40% on In, 39% on Bi and 21% on S"}]}, "r_pm_per_V": {"r33": 8.49, "r51": -5.85, "r13": -4.11, "r23": -1.95, "r42": 0.37}, "electrons_parts_pm_per_V": {"r33": 0.88, "r51": 0.06, "r13": 0.06, "r23": 0.46, "r42": 0.35}, "ions_parts_pm_per_V": {"r33": 7.61, "r51": -5.91, "r13": -4.17, "r23": -2.42, "r42": 0.03}, "refractive_indices_for_light_polarised": {"along a": 3.047, "along b": 2.518, "along c": 2.906}}, "structure": {"cell": {"a": 3.812, "b": 19.267, "c": 6.848}, "sites": [["Bi", "4b", 0.25, 0.1553, 0], ["In", "4b", 0.25, 0.3554, 0.0147], ["S", "4b", 0.25, 0.0829, 0.3372], ["S", "4b", 0.25, 0.2345, 0.6322], ["S", "4b", 0.25, 0.4224, 0.3378]], "relaxed_in": "r²SCAN+rVV10", "starting_structure": "a calculated one from the Alexandria database"}, "ground_state": {"method": "r²SCAN+rVV10", "program": "dft", "energy_above_hull_meV_per_atom": 69, "magnetic_order": "none"}, "notes_on_the_results": {"notes": ["The electrons' response keeps r²SCAN's own gap, which is about 1.6 eV on its k-mesh, though a mesh can miss the band edges. The cell is clamped, as above its acoustic resonances, so the part that a piezoelectric strain adds is left out.", "The product n³r is largest for about the same light and field as r.", "The remaining notes are on the crystal's structure and ground state.", "In a separate calculation of its elastic constants at 0 K, a strain lowered the structure's energy, so it came out mechanically unstable. These values are for it undistorted.", "The crystal lies 69 meV per atom above another structure of this formula, one built by analogy with a form of InSbS₃, in space group Pnma.", "Spin–orbit coupling narrows the gap in r²SCAN+rVV10 little, if at all. In our tests on such compounds of Pb, Bi or Po, that gap was typically 20 to 30% narrower than HSE06's, which may itself be too wide."]}, "run_times": {"this_property": ["r²SCAN DFPT Raman tensors and χ⁽²⁾ with their ground state (10 atoms, 36 k-points, 576-point k-mesh for the density and further k-points of its own for the field's response): 3.6 min on 16 vCPUs (AMD EPYC).", "r²SCAN+rVV10 finite-difference Γ-point phonons with their ground state (10 atoms, 60 k-points): 53 s on 16 vCPUs (AMD EPYC).", "r²SCAN DFPT permittivity and Born charges with their ground state (10 atoms, 60 k-points, further k-points of its own for the field's response): 34 s on 16 vCPUs (AMD EPYC).", "Together these used 80 vCPU-minutes."]}}